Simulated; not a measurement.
{"formula": "K2HgGeBr6", "space_group": "R3", "property": "effective masses", "method": {"name": "r²SCAN+rVV10 without spin–orbit coupling or phonons, as the bare bands' conductivity masses, averaged over each edge's carriers at 300 K", "program": "The DFT code and BoltzTraP2 26.3.1", "known_error": "In our tests against HSE06 with spin–orbit coupling, r²SCAN's mean masses were 8% off for the electrons of 12 semiconductors and 13% off for the holes of nine, which were mostly too light."}, "notes": ["A carrier's mass is the harmonic mean over directions.", "The distance to the next band is the least at one k-point, among the states within 0.1 eV of the edge.", "Spin–orbit coupling on its heavy atoms can change the masses markedly.", "Coordinates of k are in the reciprocal axes of the conventional cell."], "caution": "The crystal's structure or ground state is in some doubt; see the notes after the results.", "values": {"electron_mass_mₑ": 0.31, "electron_masses_by_direction_mₑ": {"in the ab plane": 0.3, "along c": 0.35}, "electron_density_of_states_mass_mₑ": 0.67, "effective_density_of_conduction_states_at_300_K_per_cm3": 1.4e+19, "conduction_bottom_at": "zone-boundary point k = (0.5, 0, 0.5)", "distance_to_the_next_conduction_band_eV": 3.08, "hole_mass_mₑ": 0.61, "hole_masses_by_direction_mₑ": {"in the ab plane": 0.63, "along c": 0.59}, "hole_density_of_states_mass_mₑ": 2.2, "effective_density_of_valence_states_at_300_K_per_cm3": 8.3e+19, "valence_top_at": "zone-boundary point k = (0, 0.5, 1)", "distance_to_the_next_valence_band_eV": 1.17}, "structure": {"cell": {"a": 7.717, "c": 18.475}, "sites": [["K", "3a", 0, 0, 0], ["K", "3a", 0, 0, 0.4993], ["Hg", "3a", 0, 0, 0.265], ["Ge", "3a", 0, 0, 0.7656], ["Br", "9b", 0.0073, 0.4226, 0.5198], ["Br", "9b", 0.0878, 0.7542, 0.3538]], "relaxed_in": "r²SCAN+rVV10", "starting_structure": "a calculated one from the Alexandria database"}, "ground_state": {"method": "r²SCAN+rVV10", "program": "dft", "energy_above_hull_meV_per_atom": 48, "magnetic_order": "none"}, "notes_on_the_results": {"notes": ["The remaining notes are on the crystal's structure and ground state.", "The crystal's relaxation moved far from the starting structure.", "At its size, the gap in r²SCAN+rVV10 is typically 20 to 40% too narrow, by our tests, and can be under half the real one."]}, "run_times": {"this_property": ["r²SCAN+rVV10 single point with band energies (10 atoms, 3×3×3 k-mesh, bands at 30 k-points): 17 s on 4 vCPUs (Intel Xeon).", "r²SCAN+rVV10 single point with band energies, 5 runs (10 atoms, 3×3×3 k-mesh): from 9 s (bands at 263 k-points) to 44 s (bands at 320 k-points) on 16 vCPUs, summing to 2.5 min.", "BoltzTraP2, band interpolation and Boltzmann transport (10 atoms, 2 bands, 725 irreducible k-points): 30 s on 4 vCPUs (AMD EPYC).", "Together these used 43 vCPU-minutes."]}}